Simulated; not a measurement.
{"layers_of": "CHC", "formula": "C2H", "series": "Only the coverage changes.", "face": "TiSi(210)", "about": "Part of a network of reactions for the thermal atomic layer deposition of TiSi on itself. The slab was cut from the crystal at rev-vdW-DF2's lattice (a = 6.520, b = 3.632, c = 4.994 Å), and is 8.2 Å thick, with its lowest 56% of atoms held and Si outermost. In rev-vdW-DF2 it had the lowest surface energy of 38 endings of 9 low-index faces that aren't polar, each in its smallest cell, at chemical potentials midway between those of the film's equilibria with its two neighbouring solids. In rev-vdW-DF2's tests of this slab with Cl, CO and an adatom, a finer k-mesh than the energies' moved an energy of adsorption by up to 0.005 eV (0.3%), a wider cell (where the site was the same) by 0.006 eV (0.4%), and more held layers by 0.03 eV (1.6%), where the percentages are of those energies' mean size.", "method": "Plane-wave PAW DFT in our DFT code. rev-vdW-DF2 made the structures and vibrations, from starts that learned potentials proposed, and r²SCAN+rVV10, optB88-vdW and RPBE are single points on those structures. optB88-vdW is close kin to rev-vdW-DF2, so their agreement shows little. RPBE has no dispersion, so it binds large fragments too weakly, to the slab and to each other. A star marks what is adsorbed. Energies are electronic, with no zero-point energy unless they say so. PET-MAD ran with D3 dispersion. The slab is Ti32Si32, with its lowest 36 atoms held, in a cell of 0.97 nm² by 27.5 Å, with a dipole correction. Its k-mesh is 2×2 shifted for structures and 3×3 shifted for energies, which are extrapolated from a Gaussian smearing of 0.2 eV. Each energy had a search for lower electronic states. rev-vdW-DF2's also tested for a magnet, and the other methods have spin only where it found one. Each layer is the lowest that was found with every copy whole and touching the slab, and with no atom of the slab over about 1.8 Å from its site. It has to repeat with the cell, so an order that doesn't fit is missed. Copies may not come within bonding distance, of about 1.25 single bonds, except by metal, Si or B atoms, or as bare P. Nothing here tests a layer against breaking up, or against a compound of the film.", "known_errors": ["Against 9 binding energies of H, O and small molecules on Ru, Rh and Ir, derived from measurements, the mean absolute error was 0.33 eV (29% of the mean size) in rev-vdW-DF2, 0.49 (43%) in r²SCAN+rVV10, 0.33 (29%) in optB88-vdW and 0.29 (25%) in RPBE. In rev-vdW-DF2, all of them were too strong. RPBE's error is mostly that of NH₃ and two alkanes, which it binds too weakly or not at all. In rev-vdW-DF2, 7 differences between them of over 0.2 eV (0.61 on average) were 25% off, and 100% had the right sign. So rev-vdW-DF2 missed our pass mark (0.2 eV and 25%, with differences under 50% off and 85% right in sign). Trends between faces are barely tested. No measured case had a halogen, a precursor or a large ligand, or was on Mo or a compound.", "Against the 7 densest layers seen in vacuum on Ru and Rh, the mean absolute error was 0.10 of a layer (17% of the mean size) in rev-vdW-DF2, 0.14 (23%) in r²SCAN+rVV10, 0.10 (17%) in optB88-vdW and 0.08 (14%) in RPBE. Ours end where one more molecule binds by under 30 kT, partly at assumed temperatures, and Cl's and Br's were 56% and 31% too dense in rev-vdW-DF2, though slow sticking may limit the measured ones. Against 2 measured falls of binding with coverage on Ru, the mean absolute error was 0.18 eV (41% of the mean size) in rev-vdW-DF2, 0.15 (34%) in r²SCAN+rVV10, 0.18 (40%) in optB88-vdW and 0.07 (16%) in RPBE. So rev-vdW-DF2 met our pass mark (20% in the layers, and 0.2 eV and 50% in the falls). No measured case was of a large ligand, or on Mo or a compound.", "For 42 random fragments and faces, a search twice as long from another seed differed by 0.010 eV a copy on average over 216 counts (4% of their mean change with coverage), and 0.24 at worst, where no atom of the slab had moved by over 0.8 Å. Where one had, it was 0.037 eV a copy on average over 69 counts (11% of their mean change with coverage), and 0.23 at worst.", "In 54 random cases with no spin in the narrower cells, VASP's r²SCAN+rVV10 gave the changes in a copy's mean energy with coverage within 0.011 eV of this program's on average (2.4% of their mean size), and 0.05 eV at worst."], "search": "At each count the learned potential PET-MAD began 64 to 128 relaxations, of ordered and random arrangements and of changes to the lowest. Another learned potential also ranked the lowest, with short anneals. DFT relaxed up to 5 of each count, and a lower one may exist.", "reaction": "2 CH4(g) → CHC* + 3.5 H2(g)", "how_to_read": "A further copy's energy is the mean for those added since the row before. Structures have z from the clean slab's highest atom. Distances between copies leave out H. Only the last listed copy vibrates, with everything else still, and it needn't be a typical one.", "clean_face_in_rev-vdW-DF2": {"sides_Å": [[10.96, 0.0], [-4.55, 8.89]], "repeats_of_its_smallest_cell": 2, "work_function_eV": 4.59, "highest_atoms_Å": "Si 6.18 3.92 -0.66; Si 3.90 8.36 -0.66; Si 1.31 2.72 -0.66; Si -0.97 7.17 -0.66; Ti 3.59 3.91 -0.83; Ti 1.31 8.36 -0.83; Ti -0.22 0.63 -0.83; Ti -2.49 5.07 -0.83; Ti 5.59 6.35 -0.42; Ti 7.86 1.90 -0.42; Ti 0.66 5.27 -0.41; Ti 2.94 0.82 -0.42; Si 2.96 6.28 0.00; Si 5.24 1.83 0.00; Si -0.94 3.18 0.00; Si -3.21 7.63 0.00"}, "layers": [{"copies": 1, "per_nm²": 1.0, "each_further_copy_eV": {"rev-vdW-DF2": 2.77, "r²SCAN+rVV10": 3.11, "optB88-vdW": 2.79, "RPBE": 3.53, "range": "0.76 eV, 25% of their mean size (0.34 eV without RPBE)", "signs": "agree"}, "in_rev-vdW-DF2": {"copies_by_their_bonds": {"C to 1 Si and 2 Ti (×2)": 1}, "bonds_to_the_slab_Å": {"C–Si": "1.78 to 2.02", "C–Ti": "2.17 to 2.34"}, "mean_bader_charge_e": -2.01, "work_function_eV": 4.51, "largest_move_of_a_slab_atom_Å": 0.19, "the_last_copy's_wavenumbers_cm-1": "275 324 387 496 513 688 1013 1379 3015", "structure_Å": "C 7.42 6.16 0.76; C 6.81 4.94 0.85; H 6.65 4.34 1.75"}}, {"copies": 2, "per_nm²": 2.1, "each_further_copy_eV": {"rev-vdW-DF2": 2.76, "r²SCAN+rVV10": 3.1, "optB88-vdW": 2.78, "RPBE": 3.54, "range": "0.78 eV, 26% of their mean size (0.34 eV without RPBE)", "signs": "agree"}, "mean_of_all_copies_eV": {"rev-vdW-DF2": 2.77, "r²SCAN+rVV10": 3.11, "optB88-vdW": 2.79, "RPBE": 3.53}, "in_rev-vdW-DF2": {"copies_by_their_bonds": {"C to 1 Si and 2 Ti (×2)": 2}, "bonds_to_the_slab_Å": {"C–Si": "1.78 to 2.03", "C–Ti": "2.17 to 2.33"}, "to_the_nearest_other_copy_Å": "4.32", "mean_bader_charge_e": -2.02, "work_function_eV": 4.43, "largest_move_of_a_slab_atom_Å": 0.2, "the_last_copy's_wavenumbers_cm-1": "269 319 376 497 517 691 1014 1383 3005", "structure_Å": "C 7.40 6.19 0.78; C 6.80 4.96 0.86; H 6.66 4.34 1.75; C 9.68 1.75 0.78; C 9.08 0.52 0.86; H 8.93 -0.10 1.75"}}, {"copies": 3, "per_nm²": 3.1, "each_further_copy_eV": {"rev-vdW-DF2": 2.75, "r²SCAN+rVV10": 3.09, "optB88-vdW": 2.77, "RPBE": 3.54, "range": "0.79 eV, 26% of their mean size (0.34 eV without RPBE)", "signs": "agree"}, "mean_of_all_copies_eV": {"rev-vdW-DF2": 2.76, "r²SCAN+rVV10": 3.1, "optB88-vdW": 2.78, "RPBE": 3.54}, "in_rev-vdW-DF2": {"copies_by_their_bonds": {"C to 1 Si and 2 Ti (×2)": 3}, "bonds_to_the_slab_Å": {"C–Si": "1.78 to 2.03", "C–Ti": "2.15 to 2.36"}, "to_the_nearest_other_copy_Å": "3.81 to 3.86", "mean_bader_charge_e": -2.03, "work_function_eV": 4.35, "largest_move_of_a_slab_atom_Å": 0.19, "the_last_copy's_wavenumbers_cm-1": "269 339 402 502 514 716 1030 1348 3009", "structure_Å": "C 7.42 6.18 0.78; C 6.81 4.96 0.88; H 6.68 4.34 1.77; C 9.64 1.68 0.78; C 9.04 0.45 0.84; H 8.89 -0.18 1.72; C 1.51 6.89 0.75; C 0.15 7.09 0.83; H -0.43 7.32 1.73"}}, {"copies": 4, "per_nm²": 4.1, "each_further_copy_eV": {"rev-vdW-DF2": 2.81, "r²SCAN+rVV10": 3.15, "optB88-vdW": 2.83, "RPBE": 3.6, "range": "0.79 eV, 26% of their mean size (0.34 eV without RPBE)", "signs": "agree"}, "mean_of_all_copies_eV": {"rev-vdW-DF2": 2.77, "r²SCAN+rVV10": 3.11, "optB88-vdW": 2.79, "RPBE": 3.55}, "in_rev-vdW-DF2": {"copies_by_their_bonds": {"C to 1 Si and 2 Ti (×2)": 4}, "bonds_to_the_slab_Å": {"C–Si": "1.79 to 2.03", "C–Ti": "2.16 to 2.35"}, "to_the_nearest_other_copy_Å": "3.87", "mean_bader_charge_e": -2.03, "work_function_eV": 4.28, "largest_move_of_a_slab_atom_Å": 0.15, "the_last_copy's_wavenumbers_cm-1": "255 330 389 503 513 708 1023 1364 3009", "structure_Å": "C 7.39 6.11 0.78; C 6.77 4.89 0.85; H 6.64 4.26 1.74; C 9.67 1.67 0.78; C 9.05 0.44 0.85; H 8.91 -0.19 1.73; C 1.53 6.86 0.78; C 0.18 7.07 0.85; H -0.41 7.33 1.74; C 3.80 2.41 0.78; C 2.45 2.62 0.85; H 1.86 2.89 1.74"}}, {"copies": 5, "per_nm²": 5.1, "mean_of_all_copies_eV": {"rev-vdW-DF2": 3.04, "r²SCAN+rVV10": 3.38, "optB88-vdW": 3.03, "RPBE": 3.8}, "in_rev-vdW-DF2": {"copies_by_their_bonds": {"C to 1 Si and 2 Ti (×2)": 3, "C to 1 Si and 1 Ti; C to 1 Si and 2 Ti": 1, "C to 1 Si and 2 Ti; C to 2 Ti": 1}, "bonds_to_the_slab_Å": {"C–Si": "1.77 to 2.14", "C–Ti": "1.95 to 2.47"}, "to_the_nearest_other_copy_Å": "2.73 to 3.11", "mean_bader_charge_e": -1.91, "work_function_eV": 4.29, "largest_move_of_a_slab_atom_Å": 0.97, "the_last_copy_is_bonded": "C to 1 Si and 2 Ti (×2)", "the_last_copy's_wavenumbers_cm-1": "189 328 364 491 532 708 1009 1419 3025", "structure_Å": "C 4.40 5.17 0.87; C 4.20 3.93 1.50; H 3.43 3.76 2.26; C 9.59 1.72 0.74; C 9.16 0.41 0.81; H 9.04 -0.18 1.73; C 7.52 6.35 0.93; C 7.26 5.06 1.08; H 6.90 4.46 1.91; C 4.72 0.73 0.77; C 6.12 0.98 1.03; H 6.53 0.76 2.03; C 1.52 6.84 0.86; C 0.17 6.90 0.92; H -0.47 7.26 1.74"}}, {"copies": 6, "per_nm²": 6.2, "mean_of_all_copies_eV": {"rev-vdW-DF2": 3.12, "r²SCAN+rVV10": 3.45, "optB88-vdW": 3.13, "RPBE": 3.91}, "in_rev-vdW-DF2": {"copies_by_their_bonds": {"C to 1 Si and 2 Ti (×2)": 5, "C to 1 Si and 1 Ti; C to 1 Si and 2 Ti": 1}, "bonds_to_the_slab_Å": {"C–Si": "1.75 to 2.08", "C–Ti": "1.96 to 2.47"}, "to_the_nearest_other_copy_Å": "2.71 to 2.87", "mean_bader_charge_e": -2.01, "work_function_eV": 4.38, "largest_move_of_a_slab_atom_Å": 0.99, "the_last_copy_is_bonded": "C to 1 Si and 2 Ti (×2)", "the_last_copy's_wavenumbers_cm-1": "217 332 370 486 539 719 1025 1419 3011", "structure_Å": "C 4.25 5.18 0.90; C 4.04 3.93 1.48; H 3.22 3.72 2.18; C 9.54 1.75 0.77; C 9.13 0.44 0.84; H 9.01 -0.16 1.76; C 7.45 6.02 0.74; C 6.98 4.73 0.74; H 6.81 4.14 1.66; C 4.73 0.73 0.71; C 6.12 1.05 0.99; H 6.50 0.87 2.01; C 1.36 0.19 0.94; C 1.43 1.53 0.96; H 1.20 2.18 1.82; C 1.43 6.84 0.86; C 0.08 6.93 0.87; H -0.57 7.26 1.69"}}, {"copies": 7, "per_nm²": 7.2, "mean_of_all_copies_eV": {"rev-vdW-DF2": 3.23, "r²SCAN+rVV10": 3.59, "optB88-vdW": 3.23, "RPBE": 4.03}, "in_rev-vdW-DF2": {"copies_by_their_bonds": {"C to 1 Si and 2 Ti (×2)": 3, "C to 1 Si and 1 Ti; C to 1 Si and 2 Ti": 3, "C to 1 Si and 2 Ti; C to 2 Ti": 1}, "bonds_to_the_slab_Å": {"C–Si": "1.76 to 2.29", "C–Ti": "1.97 to 2.50"}, "to_the_nearest_other_copy_Å": "2.58 to 2.85", "mean_bader_charge_e": -1.78, "work_function_eV": 4.22, "largest_move_of_a_slab_atom_Å": 0.99, "the_last_copy_is_bonded": "C to 1 Si and 1 Ti; C to 1 Si and 2 Ti", "the_last_copy's_wavenumbers_cm-1": "300 313 434 467 578 654 1016 1268 3040", "structure_Å": "C 7.45 6.28 0.42; C 6.88 5.05 0.72; H 6.76 4.57 1.70; C 2.35 4.93 0.84; C 3.74 5.23 1.02; H 4.25 5.14 1.99; C 3.89 2.43 0.89; C 2.57 2.36 0.99; H 1.88 2.64 1.79; C 2.72 9.27 0.81; C 2.30 8.10 1.36; H 1.77 7.98 2.31; C -0.99 4.21 1.01; C -0.92 5.50 1.20; H -1.17 6.23 1.96; C -0.45 8.22 0.58; C -1.48 8.47 1.49; H -1.27 9.00 2.43; C 5.33 8.06 0.54; C 6.14 8.78 1.41; H 5.84 9.53 2.15"}}, {"copies": 8, "per_nm²": 8.2, "mean_of_all_copies_eV": {"rev-vdW-DF2": 3.37, "r²SCAN+rVV10": 3.74, "optB88-vdW": 3.34, "RPBE": 4.13}, "in_rev-vdW-DF2": {"copies_by_their_bonds": {"C to 1 Si and 1 Ti; C to 1 Si and 2 Ti": 3, "C to 1 Si and 2 Ti (×2)": 2, "C to 1 Si and 2 Ti; C to 2 Ti": 1, "C to 1 Si": 1, "C to 1 Si and 2 Ti; C to 1 Si and 3 Ti": 1}, "bonds_to_the_slab_Å": {"C–Si": "1.76 to 2.05", "C–Ti": "1.96 to 2.50"}, "to_the_nearest_other_copy_Å": "2.63 to 3.04", "mean_bader_charge_e": -1.85, "work_function_eV": 3.98, "largest_move_of_a_slab_atom_Å": 1.36, "the_last_copy_is_bonded": "C to 1 Si and 2 Ti (×2)", "the_last_copy's_wavenumbers_cm-1": "318 420 441 478 601 758 940 1140 2928", "structure_Å": "C 4.04 2.44 0.49; C 2.70 2.53 0.79; H 2.23 2.75 1.76; C -0.94 4.30 1.01; C -0.85 5.59 1.18; H -1.16 6.32 1.93; C 2.25 9.72 1.01; C 2.03 8.45 1.57; H 1.37 8.26 2.42; C 5.89 3.18 2.78; C 6.00 3.69 3.88; H 6.10 4.14 4.85; C 7.56 6.60 -0.05; C 7.07 5.35 0.50; H 7.12 5.11 1.58; C 5.15 8.24 0.48; C 6.10 8.81 1.34; H 5.88 9.57 2.10; C -0.46 8.32 0.54; C -1.47 8.59 1.47; H -1.28 9.17 2.38; C 2.46 5.15 0.80; C 3.84 5.48 0.99; H 4.34 5.39 1.97"}}, {"copies": 9, "per_nm²": 9.2, "mean_of_all_copies_eV": {"rev-vdW-DF2": 3.42, "r²SCAN+rVV10": 3.79, "optB88-vdW": 3.38, "RPBE": 4.15}, "in_rev-vdW-DF2": {"copies_by_their_bonds": {"C to 1 Si and 1 Ti; C to 1 Si and 2 Ti": 3, "C to 1 Si and 2 Ti (×2)": 2, "C to 1 Si and 2 Ti; C to 1 Ti": 2, "C to 1 Si": 1, "C to 2 Si and 2 Ti; C to 2 Ti": 1}, "bonds_to_the_slab_Å": {"C–Si": "1.83 to 2.14", "C–Ti": "1.94 to 2.43"}, "to_the_nearest_other_copy_Å": "2.40 to 3.02", "mean_bader_charge_e": -1.59, "work_function_eV": 3.6, "largest_move_of_a_slab_atom_Å": 1.57, "the_last_copy_is_bonded": "C to 2 Si and 2 Ti; C to 2 Ti", "the_last_copy's_wavenumbers_cm-1": "298 337 409 441 584 722 1042 1199 2981", "structure_Å": "C -0.50 7.94 0.45; C -1.68 8.07 1.21; H -1.73 8.40 2.26; C 4.06 2.32 0.57; C 2.69 2.38 0.83; H 2.18 2.58 1.78; C 2.08 9.59 1.06; C 2.03 8.29 1.54; H 1.39 8.00 2.38; C 6.18 8.12 1.04; C 5.64 7.34 1.89; H 5.31 7.06 2.88; C 5.60 2.63 3.24; C 5.53 2.86 4.43; H 5.46 3.06 5.48; C 9.68 1.60 0.94; C 8.69 1.69 1.77; H 8.42 1.67 2.82; C 3.90 5.45 0.74; C 2.55 5.11 1.07; H 2.34 4.71 2.08; C -1.34 4.86 0.81; C -0.23 4.53 1.49; H -0.04 4.24 2.53; C 6.74 3.66 0.64; C 6.81 4.98 1.12; H 7.06 5.18 2.18"}}, {"copies": 10, "per_nm²": 10.3, "mean_of_all_copies_eV": {"rev-vdW-DF2": 3.64, "r²SCAN+rVV10": 4.01, "optB88-vdW": 3.57, "RPBE": 4.3}, "in_rev-vdW-DF2": {"copies_by_their_bonds": {"C to 1 Si": 4, "C to 2 Si and 2 Ti; C to 2 Ti": 2, "C to 1 Si and 2 Ti; C to 1 Si and 3 Ti": 1, "C to 1 Si and 1 Ti; C to 2 Si and 2 Ti": 1, "C to 1 Si and 2 Ti (×2)": 1, "C to 1 Si and 3 Ti; C to 2 Ti": 1}, "bonds_to_the_slab_Å": {"C–Si": "1.83 to 2.12", "C–Ti": "2.03 to 2.46"}, "to_the_nearest_other_copy_Å": "2.82 to 3.07", "mean_bader_charge_e": -1.59, "work_function_eV": 3.7, "largest_move_of_a_slab_atom_Å": 1.44, "the_last_copy_is_bonded": "C to 1 Si and 3 Ti; C to 2 Ti", "the_last_copy's_wavenumbers_cm-1": "209 294 301 461 633 696 908 1323 3033", "structure_Å": "C 1.37 3.30 0.69; C 2.21 2.17 1.09; H 2.39 2.10 2.17; C -0.65 7.90 0.59; C 0.34 6.92 0.97; H 0.74 6.99 1.99; C 6.00 1.24 -0.01; C 7.03 0.35 0.52; H 7.15 0.15 1.59; C 4.88 4.89 0.56; C 4.57 3.83 1.44; H 4.06 4.06 2.39; C 8.56 6.56 2.76; C 8.47 6.08 3.88; H 8.40 5.66 4.86; C 10.37 2.26 2.76; C 10.29 1.98 3.94; H 10.23 1.75 4.99; C 3.18 6.59 2.04; C 3.24 6.86 3.23; H 3.28 7.10 4.27; C 4.62 1.14 2.67; C 4.63 0.51 3.71; H 4.60 -0.05 4.62; C 9.12 3.68 0.38; C 7.70 3.83 0.69; H 7.28 3.99 1.69; C 11.88 -0.61 0.53; C 10.65 -0.34 1.04; H 10.21 -0.54 2.02"}}], "denser_layers": "With 11 copies PET-MAD's relaxations left no such layer: two copies came within bonding distance (64 starts). DFT didn't try that count. So the last row is where the search ended, and a real layer may saturate before or after it.", "unevenness": "In rev-vdW-DF2 these counts lie above patches of a thinner and a denser layer: 5 (0.26 eV a cell), 8 (0.27 eV a cell). Either the copies gather into islands, or the denser layer rebuilds the face, or the cell or the search missed a lower arrangement.", "lower_structures": ["In rev-vdW-DF2, with 8 in the cell, a start in which one of the slab's atoms left its site ended 1.18 eV a cell lower, so that layer is at best metastable.", "In rev-vdW-DF2, with 10 in the cell, a start in which two copies came within bonding distance ended 4.79 eV a cell lower, so that layer is at best metastable."], "whether_the_methods_agree_on_further_copies": {"margin_eV": 0.05, "on_each_member's_sign": {"agree": 4, "disagree": 0}, "on_each_pair's_order": {"agree": 1, "disagree": 0, "too_close_to_tell": 5}}, "doubts": ["Some of these results are doubtful; see the notes after them."], "notes_on_the_results": {"doubts": ["With 5, 6, 7, 8, 9, 10 in the cell, atoms of the slab move by up to 1.6 Å, which the listed structures don't show. So those energies include a lifting of atoms or a rebuilding of the face, which wasn't searched for itself. They can lie several eV a cell above the lowest, so no further copy's energy is listed between such a row and the next."]}, "run_times": ["a search for a fragment's layers with the learned potential PET-MAD (100 atoms): 3,589 s on 16 vCPUs (Intel Xeon).", "anneals by molecular dynamics, and relaxations with a learned potential, and not DFT, 10 runs (67 to 94 atoms): 84 to 145 s each on one shared H100.", "relaxations with a learned potential, and not DFT, 10 runs (67 to 94 atoms): 1 to 4 s each on one shared H100.", "rev-vdW-DF2 relaxation of a slab in our DFT code, 41 runs (64 to 94 atoms): 28 to 1,134 s each on 16 vCPUs (AMD EPYC, Intel Xeon).", "rev-vdW-DF2 single point on a slab in our DFT code, with a search for lower electronic states, 12 runs (64 to 94 atoms): 33 to 656 s each on 16 vCPUs (AMD EPYC, Intel Xeon).", "r²SCAN+rVV10 single point on a slab in our DFT code, with a search for lower electronic states, 11 runs (64 to 94 atoms): 89 to 390 s each on 16 vCPUs (AMD EPYC, Intel Xeon).", "optB88-vdW single point on a slab in our DFT code, with a search for lower electronic states, 11 runs (64 to 94 atoms): 30 to 71 s each on 16 vCPUs (AMD EPYC, Intel Xeon).", "RPBE single point on a slab in our DFT code, with a search for lower electronic states, 11 runs (64 to 94 atoms): 25 to 114 s each on 16 vCPUs (AMD EPYC, Intel Xeon).", "rev-vdW-DF2 force constants of an adsorbate by finite differences in our DFT code, 10 runs (67 to 94 atoms): 195 to 541 s each on 16 vCPUs (AMD EPYC, Intel Xeon)."]}